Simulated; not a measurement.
{"series": "Core levels after adsorption of trimethylsilyl compounds, Me3SiX, on bare Si(100), with buckled dimers (p(2×2))", "what_changes": "the group X", "about": "These values are gathered from the members' own records, and the series may have further members that aren't given here. A pair of members is compared in the methods that have both. The methods disagree on it if two put it in opposite orders, each by more than any stated margin, and it's otherwise too close to tell if one is within that margin. Signs are counted likewise. A percentage is null where the mean size is within the margin. Agreement between methods doesn't show that they're right.", "quantities": [{"quantity": "Si 2p3/2 binding energy from the clean face's vacuum level, in eV", "methods_and_checks": ["Plane-wave PAW DFT in VASP 6.6.1, as the difference of total energies with and without a core hole, corrected on a surface for the hole's periodic images. Each functional takes the same structure, which r²SCAN+rVV10 in our DFT code relaxed, mostly from a learned potential's proposal. Each element's binding energies are tied to one measured line, so the functionals' agreement on their size shows little, and it's their changes between members that test them. The runs have a frozen core, and on our test molecules r²SCAN's 2p shifts of Al, Si, P and S were on average 6 to 7% larger than all-electron PySCF's, by up to 0.6 eV, and some metals' were off by as large a share or more. A small shift whose initial- and final-state parts nearly cancel can be off by a larger one. A member with unlike atoms of an element gives the sort that its note names. Unless the quantity names an element, that atom can be of another element from one member to the next, as the one that binds comes first. Outside metals each face has its own zero, its vacuum level, so a change of binding energy between faces includes that of their potentials, and spectra wouldn't show it as it stands. Members can differ in their site and coverage, and their own records have the known errors."], "members": [{"member": "SiHMe3", "note": "2p3/2 of Si in SiHMe3, bonded to H and 3 C; its own record has a doubt; its sort is unchecked against measurements. Its energy was slow to settle, probably as electrons drifted into a level that the hole pulls down, so every functional's value may include some or all of that transfer.", "HSE06": 106.07, "PBEsol": 105.87}, {"member": "SiMe3F", "note": "2p3/2 of Si in SiMe3F, bonded to F and 3 C; its own record has a doubt; its sort is unchecked against measurements. Its energy was slow to settle, probably as electrons drifted into a level that the hole pulls down, so every functional's value may include some or all of that transfer.", "HSE06": 107.37, "PBEsol": 107.17}, {"member": "SiMe3Cl", "note": "2p3/2 of Si in SiMe3Cl, bonded to 3 C and Cl; its own record has a doubt; its sort is unchecked against measurements. Its energy was slow to settle, probably as electrons drifted into a level that the hole pulls down, so every functional's value may include some or all of that transfer.", "HSE06": 107.02, "PBEsol": 106.82}, {"member": "SiMe3(OH)", "note": "2p3/2 of Si in SiMe3(OH), bonded to O and 3 C; its sort is unchecked against measurements", "r²SCAN": 107.08, "HSE06": 107.1, "PBEsol": 106.95}, {"member": "SiMe3(OMe)", "note": "2p3/2 of Si in SiMe3(OMe), bonded to O and 3 C; its sort is unchecked against measurements", "r²SCAN": 107.08, "HSE06": 107.09, "PBEsol": 106.94}, {"member": "SiMe3(NMe2)", "note": "2p3/2 of Si in SiMe3(NMe2), bonded to 3 C and N; its sort is unchecked against measurements", "r²SCAN": 106.7, "HSE06": 106.7, "PBEsol": 106.59}, {"member": "SiMe3(NHSiMe3)", "note": "2p3/2 of Si in SiMe3(NHSiMe3), bonded to N and 3 C; its sort is unchecked against measurements", "r²SCAN": 106.67, "HSE06": 106.67, "PBEsol": 106.53}]}, {"quantity": "shift of the named atom's line from the free molecule's, in eV", "methods_and_checks": ["Plane-wave PAW DFT in VASP 6.6.1, as the difference of total energies with and without a core hole, corrected on a surface for the hole's periodic images. Each functional takes the same structure, which r²SCAN+rVV10 in our DFT code relaxed, mostly from a learned potential's proposal. Each element's binding energies are tied to one measured line, so the functionals' agreement on their size shows little, and it's their changes between members that test them. The runs have a frozen core, and on our test molecules r²SCAN's 2p shifts of Al, Si, P and S were on average 6 to 7% larger than all-electron PySCF's, by up to 0.6 eV, and some metals' were off by as large a share or more. A small shift whose initial- and final-state parts nearly cancel can be off by a larger one. A member with unlike atoms of an element gives the sort that its note names. Unless the quantity names an element, that atom can be of another element from one member to the next, as the one that binds comes first. Outside metals each face has its own zero, its vacuum level, so a change of binding energy between faces includes that of their potentials, and spectra wouldn't show it as it stands. Members can differ in their site and coverage, and their own records have the known errors."], "members": [{"member": "SiHMe3", "note": "2p3/2 of Si in SiHMe3, bonded to H and 3 C; counted from free SiHMe3's Si bonded to H and 3 C; its own record has a doubt; its sort is unchecked against measurements. Its energy was slow to settle, probably as electrons drifted into a level that the hole pulls down, so every functional's value may include some or all of that transfer.", "HSE06": 0.09, "PBEsol": -0.13}, {"member": "SiMe3F", "note": "2p3/2 of Si in SiMe3F, bonded to F and 3 C; counted from free SiMe3F's Si bonded to F and 3 C; its own record has a doubt; its sort is unchecked against measurements. Its energy was slow to settle, probably as electrons drifted into a level that the hole pulls down, so every functional's value may include some or all of that transfer.", "PBEsol": 0.15}, {"member": "SiMe3Cl", "note": "2p3/2 of Si in SiMe3Cl, bonded to 3 C and Cl; counted from free SiMe3Cl's Si bonded to 3 C and Cl; its own record has a doubt; its sort is unchecked against measurements. Its energy was slow to settle, probably as electrons drifted into a level that the hole pulls down, so every functional's value may include some or all of that transfer.", "HSE06": 0.07, "PBEsol": -0.07}, {"member": "SiMe3(OH)", "note": "2p3/2 of Si in SiMe3(OH), bonded to O and 3 C; counted from free SiMe3(OH)'s Si bonded to O and 3 C; its sort is unchecked against measurements", "r²SCAN": 0.61, "HSE06": 0.6, "PBEsol": 0.5}, {"member": "SiMe3(OMe)", "note": "2p3/2 of Si in SiMe3(OMe), bonded to O and 3 C; counted from free SiMe3(OMe)'s Si bonded to O and 3 C; its sort is unchecked against measurements", "r²SCAN": 0.77, "HSE06": 0.75, "PBEsol": 0.64}, {"member": "SiMe3(NMe2)", "note": "2p3/2 of Si in SiMe3(NMe2), bonded to 3 C and N; counted from free SiMe3(NMe2)'s Si bonded to N and 3 C; its sort is unchecked against measurements", "r²SCAN": 0.84, "HSE06": 0.82, "PBEsol": 0.73}, {"member": "SiMe3(NHSiMe3)", "note": "2p3/2 of Si in SiMe3(NHSiMe3), bonded to N and 3 C; counted from free SiMe3(NHSiMe3)'s Si bonded to N and 3 C; its sort is unchecked against measurements", "r²SCAN": 0.78, "HSE06": 0.76, "PBEsol": 0.64}]}, {"quantity": "C 1s binding energy from the clean face's vacuum level, in eV", "methods_and_checks": ["Plane-wave PAW DFT in VASP 6.6.1, as the difference of total energies with and without a core hole, corrected on a surface for the hole's periodic images. Each functional takes the same structure, which r²SCAN+rVV10 in our DFT code relaxed, mostly from a learned potential's proposal. Each element's binding energies are tied to one measured line, so the functionals' agreement on their size shows little, and it's their changes between members that test them. The runs have a frozen core, and on our test molecules r²SCAN's 2p shifts of Al, Si, P and S were on average 6 to 7% larger than all-electron PySCF's, by up to 0.6 eV, and some metals' were off by as large a share or more. A small shift whose initial- and final-state parts nearly cancel can be off by a larger one. A member with unlike atoms of an element gives the sort that its note names. Unless the quantity names an element, that atom can be of another element from one member to the next, as the one that binds comes first. Outside metals each face has its own zero, its vacuum level, so a change of binding energy between faces includes that of their potentials, and spectra wouldn't show it as it stands. Members can differ in their site and coverage, and their own records have the known errors."], "members": [{"member": "SiHMe3", "note": "1s of C in SiHMe3, bonded to 3 H and Si; its sort is unchecked against measurements", "r²SCAN": 289.54, "HSE06": 289.56, "PBEsol": 289.51}, {"member": "SiMe3F", "note": "1s of C in SiMe3F, bonded to 3 H and Si; its sort is unchecked against measurements", "r²SCAN": 289.92, "HSE06": 289.93, "PBEsol": 289.89}, {"member": "SiMe3Cl", "note": "1s of C in SiMe3Cl, bonded to 3 H and Si; its sort is unchecked against measurements", "r²SCAN": 289.87, "HSE06": 289.87, "PBEsol": 289.83}, {"member": "SiMe3(OH)", "note": "1s of C in SiMe3(OH), bonded to 3 H and Si; its sort is unchecked against measurements", "r²SCAN": 289.78, "HSE06": 289.78, "PBEsol": 289.75}, {"member": "SiMe3(OMe)", "note": "1s of C in SiMe3(OMe), bonded to 3 H and O; its own record has a doubt; its sort is unchecked against measurements. Its energy was slow to settle, probably as electrons drifted into a level that the hole pulls down, so every functional's value may include some or all of that transfer.", "HSE06": 292.06, "PBEsol": 291.78}, {"member": "SiMe3(NMe2)", "note": "1s of C in SiMe3(NMe2), bonded to 3 H and N; its sort is unchecked against measurements", "r²SCAN": 291.13, "HSE06": 291.13, "PBEsol": 291.01}, {"member": "SiMe3(NHSiMe3)", "note": "1s of C in SiMe3(NHSiMe3), bonded to 3 H and Si; its sort is unchecked against measurements", "r²SCAN": 289.42, "HSE06": 289.43, "PBEsol": 289.32}]}, {"quantity": "shift from the substrate's own line, of a surface atom that the species has changed, in eV", "methods_and_checks": ["Plane-wave PAW DFT in VASP 6.6.1, as the difference of total energies with and without a core hole, corrected on a surface for the hole's periodic images. Each functional takes the same structure, which r²SCAN+rVV10 in our DFT code relaxed, mostly from a learned potential's proposal. Each element's binding energies are tied to one measured line, so the functionals' agreement on their size shows little, and it's their changes between members that test them. The runs have a frozen core, and on our test molecules r²SCAN's 2p shifts of Al, Si, P and S were on average 6 to 7% larger than all-electron PySCF's, by up to 0.6 eV, and some metals' were off by as large a share or more. A small shift whose initial- and final-state parts nearly cancel can be off by a larger one. A member with unlike atoms of an element gives the sort that its note names. Unless the quantity names an element, that atom can be of another element from one member to the next, as the one that binds comes first. Outside metals each face has its own zero, its vacuum level, so a change of binding energy between faces includes that of their potentials, and spectra wouldn't show it as it stands. Members can differ in their site and coverage, and their own records have the known errors."], "members": [{"member": "SiHMe3", "note": "2p3/2 of surface Si bonded to H and 3 Si; its sort is unchecked against measurements", "r²SCAN": 0.65, "HSE06": 0.73, "PBEsol": 0.58}, {"member": "SiMe3F", "note": "2p3/2 of surface Si bonded to 3 Si, and to F of the species; its sort is unchecked against measurements", "r²SCAN": 1.06, "HSE06": 1.13, "PBEsol": 0.96}, {"member": "SiMe3Cl", "note": "2p3/2 of surface Si bonded to 3 Si, and to Cl of the species; its sort is unchecked against measurements", "r²SCAN": 0.81, "HSE06": 0.91, "PBEsol": 0.74}, {"member": "SiMe3(OH)", "note": "2p3/2 of surface Si bonded to 3 Si, and to O of the species; its sort is unchecked against measurements", "r²SCAN": 1.0, "HSE06": 1.02, "PBEsol": 0.92}, {"member": "SiMe3(OMe)", "note": "2p3/2 of surface Si bonded to 3 Si, and to O of the species; its sort is unchecked against measurements", "r²SCAN": 1.02, "HSE06": 1.04, "PBEsol": 0.93}, {"member": "SiMe3(NMe2)", "note": "2p3/2 of surface Si bonded to 3 Si, and to N of the species; its sort is unchecked against measurements", "r²SCAN": 0.82, "HSE06": 0.85, "PBEsol": 0.76}, {"member": "SiMe3(NHSiMe3)", "note": "2p3/2 of surface Si bonded to 3 Si, and to N of the species; its sort is unchecked against measurements", "r²SCAN": 0.87, "HSE06": 0.9, "PBEsol": 0.8}], "agreement": {"margin": 0.1, "all methods": {"on_each_member's_sign": {"agree": 7, "disagree": 0}, "on_each_pair's_order": {"agree": 15, "disagree": 0, "too_close_to_tell": 6}}, "HSE06 against r²SCAN": {"on_each_member's_sign": {"agree": 7, "disagree": 0}, "on_each_pair's_order": {"agree": 15, "disagree": 0, "too_close_to_tell": 6}, "mean_absolute_difference_as_percent_of_the_mean_size": 5.6, "mean_absolute_difference_in_changes_between_members_as_percent_of_their_mean_size": 21.9}, "PBEsol against r²SCAN": {"on_each_member's_sign": {"agree": 7, "disagree": 0}, "on_each_pair's_order": {"agree": 15, "disagree": 0, "too_close_to_tell": 6}, "mean_difference": -0.0771, "mean_absolute_difference_as_percent_of_the_mean_size": 8.7, "mean_absolute_difference_in_changes_between_members_as_percent_of_their_mean_size": 9.3}}}, {"quantity": "O 1s binding energy from the clean face's vacuum level, in eV", "methods_and_checks": ["Plane-wave PAW DFT in VASP 6.6.1, as the difference of total energies with and without a core hole, corrected on a surface for the hole's periodic images. Each functional takes the same structure, which r²SCAN+rVV10 in our DFT code relaxed, mostly from a learned potential's proposal. Each element's binding energies are tied to one measured line, so the functionals' agreement on their size shows little, and it's their changes between members that test them. The runs have a frozen core, and on our test molecules r²SCAN's 2p shifts of Al, Si, P and S were on average 6 to 7% larger than all-electron PySCF's, by up to 0.6 eV, and some metals' were off by as large a share or more. A small shift whose initial- and final-state parts nearly cancel can be off by a larger one. A member with unlike atoms of an element gives the sort that its note names. Unless the quantity names an element, that atom can be of another element from one member to the next, as the one that binds comes first. Outside metals each face has its own zero, its vacuum level, so a change of binding energy between faces includes that of their potentials, and spectra wouldn't show it as it stands. Members can differ in their site and coverage, and their own records have the known errors."], "members": [{"member": "SiMe3(OH)", "note": "1s of O in SiMe3(OH), bonded to H and Si, and to Si of the surface; its sort is unchecked against measurements", "r²SCAN": 539.06, "HSE06": 539.01, "PBEsol": 538.91}, {"member": "SiMe3(OMe)", "note": "1s of O in SiMe3(OMe), bonded to C and Si, and to Si of the surface; its sort is unchecked against measurements", "r²SCAN": 538.92, "HSE06": 538.88, "PBEsol": 538.85}], "agreement": {"margin": 0.1, "all methods": {"on_each_member's_sign": {"agree": 2, "disagree": 0}, "on_each_pair's_order": {"agree": 0, "disagree": 0, "too_close_to_tell": 1}}, "HSE06 against r²SCAN": {"on_each_member's_sign": {"agree": 2, "disagree": 0}, "on_each_pair's_order": {"agree": 1, "disagree": 0}, "mean_difference": -0.045, "mean_absolute_difference_as_percent_of_the_mean_size": 0.0, "mean_absolute_difference_in_changes_between_members_as_percent_of_their_mean_size": 7.1}, "PBEsol against r²SCAN": {"on_each_member's_sign": {"agree": 2, "disagree": 0}, "on_each_pair's_order": {"agree": 0, "disagree": 0, "too_close_to_tell": 1}, "mean_difference": -0.11, "mean_absolute_difference_as_percent_of_the_mean_size": 0.0, "mean_absolute_difference_in_changes_between_members_as_percent_of_their_mean_size": 57.1}}}, {"quantity": "N 1s binding energy from the clean face's vacuum level, in eV", "methods_and_checks": ["Plane-wave PAW DFT in VASP 6.6.1, as the difference of total energies with and without a core hole, corrected on a surface for the hole's periodic images. Each functional takes the same structure, which r²SCAN+rVV10 in our DFT code relaxed, mostly from a learned potential's proposal. Each element's binding energies are tied to one measured line, so the functionals' agreement on their size shows little, and it's their changes between members that test them. The runs have a frozen core, and on our test molecules r²SCAN's 2p shifts of Al, Si, P and S were on average 6 to 7% larger than all-electron PySCF's, by up to 0.6 eV, and some metals' were off by as large a share or more. A small shift whose initial- and final-state parts nearly cancel can be off by a larger one. A member with unlike atoms of an element gives the sort that its note names. Unless the quantity names an element, that atom can be of another element from one member to the next, as the one that binds comes first. Outside metals each face has its own zero, its vacuum level, so a change of binding energy between faces includes that of their potentials, and spectra wouldn't show it as it stands. Members can differ in their site and coverage, and their own records have the known errors."], "members": [{"member": "SiMe3(NMe2)", "note": "1s of N in SiMe3(NMe2), bonded to 2 C and Si, and to Si of the surface; its sort is unchecked against measurements", "r²SCAN": 405.44, "HSE06": 405.49, "PBEsol": 405.45}, {"member": "SiMe3(NHSiMe3)", "note": "1s of N in SiMe3(NHSiMe3), bonded to H and 2 Si, and to Si of the surface; its sort is unchecked against measurements", "r²SCAN": 404.55, "HSE06": 404.57, "PBEsol": 404.47}], "agreement": {"margin": 0.1, "all methods": {"on_each_member's_sign": {"agree": 2, "disagree": 0}, "on_each_pair's_order": {"agree": 1, "disagree": 0}}, "HSE06 against r²SCAN": {"on_each_member's_sign": {"agree": 2, "disagree": 0}, "on_each_pair's_order": {"agree": 1, "disagree": 0}, "mean_difference": 0.035, "mean_absolute_difference_as_percent_of_the_mean_size": 0.0, "mean_absolute_difference_in_changes_between_members_as_percent_of_their_mean_size": 3.4}, "PBEsol against r²SCAN": {"on_each_member's_sign": {"agree": 2, "disagree": 0}, "on_each_pair's_order": {"agree": 1, "disagree": 0}, "mean_difference": -0.035, "mean_absolute_difference_as_percent_of_the_mean_size": 0.0, "mean_absolute_difference_in_changes_between_members_as_percent_of_their_mean_size": 10.1}}}]}